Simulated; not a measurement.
{"formula": "Y4Ru2Cu", "space_group": "R-3m", "property": "Bader charges", "method": {"name": "r²SCAN, with Bader's analysis of the density", "program": "our DFT code", "known_error": "In our tests on over 100 crystals, our DFT code's and VASP's mean charges of an element differed by 0.01 e in the median, and by about 0.3 e at most, in perchlorates, where our DFT code's match a calculation with all the electrons."}, "notes": ["Sites are numbered by element in the order of the structure's list, and are given only where an element's atoms differ by 0.05 e or more.", "A Bader charge is not an oxidation state: in a salt it's usually smaller, and in an alloy it also counts how the atoms share the space.", "Our own script averages the atoms' charges, and gives any maximum of the density on a bond between two like atoms of a non-metal or metalloid to those atoms.", "Electrons between the atoms, as in an electride, count as an atom's unless the density has a maximum there."], "structure": {"cell": {"a": 4.814, "c": 23.409}, "sites": [["Y", "6c", 0, 0, 0.127], ["Y", "6c", 0, 0, 0.3775], ["Ru", "6c", 0, 0, 0.2527], ["Cu", "3a", 0, 0, 0]], "relaxed_in": "r²SCAN", "starting_structure": "a calculated one from the Alexandria database"}, "values": {"mean_charges_e": {"Y": 1.42, "Ru": -2.35, "Cu": -0.99}, "charges_of_unlike_sites_e": {"Y1": 1.39, "Y2": 1.45}, "mean_basin_volumes_Å3": {"Y": 17.2, "Ru": 33.8, "Cu": 20.3}}, "ground_state": {"method": "r²SCAN", "program": "our DFT code", "energy_above_hull_meV_per_atom": 38, "magnetic_order": "none"}, "run_times": {"this_property": ["Our DFT code, r²SCAN single point with Bader charges (7 atoms, 700 k-points): 22 s on 4 vCPUs (Intel Xeon)."]}}